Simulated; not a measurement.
{"formula": "MnFe2O4", "space_group": "Fd-3m", "property": "relaxed structure and ground state", "method": {"name": "LDA", "program": "dft", "in_general": "The crystal is relaxed with density functional theory in a plane-wave PAW code, using LDA, the local density approximation, with spin. DFT starts from a learned potential's guess (PET-MAD or PET-OMat) where that lies near the starting structure, and from the starting structure too where the guess goes far. A few collinear magnetic orders are tried wherever a moment survives, and the relaxation keeps the starting symmetry unless such an order lowers it. All this is at 0 K, for perfectly ordered crystals, without zero-point energy, spin–orbit coupling, a Hubbard U or long-range dispersion forces.", "caveats": ["The ground state's runs didn't search the filling of the open d or f shell, so a state of lower energy, perhaps with a gap, may have been missed.", "Its PAW files were made for PBE, and in tests two programs' LDA formation energies typically differed by 0.01 eV per atom, and by 0.02 in oxides.", "It is calculated as a normal spinel, with all the Mn on the tetrahedral sites. Real samples are partly inverted."]}, "caution": "Some of these results are doubtful; see the notes after them.", "structure": {"origin_choice": 2, "cell": {"a": 7.991}, "sites": [["Mn", "8a", 0.125, 0.125, 0.125], ["Fe", "16d", 0.5, 0.5, 0.5], ["O", "32e", 0.2624, 0.2624, 0.2624]], "relaxed_in": "LDA", "starting_structure": "a measured one from the Crystallography Open Database", "before_relaxation": {"space_group": "Fd-3m", "origin_choice": 2, "cell": {"a": 8.498}, "sites": [["Mn", "8a", 0.125, 0.125, 0.125], ["Fe", "16d", 0.5, 0.5, 0.5], ["O", "32e", 0.2639, 0.2639, 0.2639]]}}, "values": {"volume_Å3_per_atom": 9.11, "density_g_per_cm3": 6.0, "formation_energy_eV_per_atom": -1.471, "band_gap_eV": 0.0, "magnetic_order": "ferrimagnetic", "net_spin_moment_μB_per_formula_unit": 2.0, "largest_atomic_spin_moment_μB": 3.25}, "measured": ["The calculation began from the structure of COD 1528316 (Antic et al., The Journal of Physical Chemistry B, 2004)."], "notes_on_the_results": {"notes": ["Relaxed MnFe₂O₄: space group Fd-3m, 14 atoms in the primitive cell, 9.11 Å³ per atom, 6.00 g/cm³", "Neighbours: Mn has 4 O at 1.90 Å [MnO₄ tetrahedron]. Fe has 6 O at 1.90 Å [FeO₆ octahedron, angles 84 to 96°]. O has 1 Mn at 1.90 Å and 3 Fe at 1.90 Å. The shortest Fe–Fe distance is 2.83 Å, Mn–Fe 3.31 Å and Mn–Mn 3.46 Å.", "Formation energy: −1.471 eV per atom, from α-Mn (space group I-43m), hcp Fe (space group P6_3/mmc; LDA puts this form 160 meV per atom lower than bcc Fe) and O₂ molecules.", "Magnetism: ferrimagnetic, with a net moment of 2.00 μB per formula unit (μ₀M = 0.365 T). Spins are parallel out to 2.83 Å, and opposed in half of the Fe–Mn pairs at 3.31 Å and in all of the Mn–Mn pairs at 3.46 Å. The moments within atomic spheres, whose radii are about 0.4 of each atom's shortest bond and so grow with it, are Mn 3.10 and −3.25; Fe 0.90 μB.", "This is the lowest state found from 24 collinear starts. On the structure relaxed from parallel spins, rougher runs with fewer k-points give the states these energies in meV per Mn or Fe atom, by the share of pairs that are opposed: this order (none of Fe–Fe at 2.84 Å and half of Fe–Mn at 3.33 Å), −35; parallel on Mn with Fe opposed (0.5 μB on Fe), −14.9; 1/4 of Fe–Fe at 2.84 Å and 5/8 of Fe–Mn at 3.33 Å, −6.3; parallel (1.2 μB on Fe), 0. With each relaxed and with the full k-points, this state lies 23 meV per Mn or Fe atom below the state whose large Mn spins are parallel. The list leaves out further states, from −6.2 up.", "The Mn ions lie on a symmetry axis with their d level partly filled. Uniform strains that split it led to no clearly lower state, but no run started from a Jahn–Teller distortion that alternates from ion to ion. So LDA could have missed a gap that needs such a distortion, or an order of the orbitals or charges.", "This order shifts atoms by up to 0.02 Å, which is averaged out in the structure above. Before that averaging, half of Mn has 4 O at 1.89 Å and half has 4 O at 1.92 Å.", "Band gap (LDA): none, so it is a metal. The density of states at the Fermi level, averaged over about 0.1 eV, is 0.84 per eV per atom. Its spin polarisation is 100%, in favour of the minority spin. It is a half-metal: the majority spin has a gap of 0.45 eV, with the Fermi level 0.24 eV above the gap's lower edge."]}, "run_times": {"this_calculation": ["LDA single point, 34 runs (spin-polarised): from 6 s to 2.5 min (both of those: 14 atoms, 5×5×5 k-mesh, light settings) on 4 vCPUs, summing to 15 min.", "LDA single point, 2 runs (spin-polarised, light settings): 46 s (14 atoms, 5×5×5 k-mesh) and 85 s (28 atoms, 108 k-points) on 16 vCPUs (Intel Xeon).", "LDA relaxation, 4 runs (14 atoms, 7×7×7 k-mesh, spin-polarised): from 18 s (6 steps) to 82 s (10 steps) on 16 vCPUs (Intel Xeon), summing to 2.6 min.", "LDA single point with band energies (14 atoms, 9×9×9 k-mesh, bands at 72 k-points, spin-polarised): 45 s on 16 vCPUs (Intel Xeon).", "LDA single point with band energies (14 atoms, 9×9×9 k-mesh, bands at 16 k-points, spin-polarised): 39 s on 4 vCPUs (Intel Xeon).", "Together these used 2.5 vCPU-hours."]}}